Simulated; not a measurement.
{"formula": "Sr6Pd2In", "space_group": "Immm", "property": "magnetic ground state among collinear orders", "method": {"name": "r²SCAN", "program": "dft", "known_error": "On metals with no moment on V to Ni or in an f shell in our tests, it told rightly whether a magnet has a net moment or is an antiferromagnet in 4 of 7, gave moments to 7 of 18 that have no magnetic order, and made weak magnets' moments several times too large. Its competing phases and elements may have used any of our builds. Put on one zero, their energies agreed within 0.13 meV per atom in nine of ten, but about one magnetic run in fifty ended in another state."}, "notes": ["The moments are spins alone, and a site's is that within a sphere whose radius is about 0.4 of its atom's shortest bond.", "A label such as Sr1 counts that element's sites, in the structure's order.", "r²SCAN can give a metal moments that are too large, or that the real one lacks, and can choose the wrong order."], "caution": "Some of these results are doubtful; see the notes after them.", "values": {"magnetic_order": "ferromagnetic", "kind_of_order_is_decided_in_this_method": true, "net_moment_μB_per_formula_unit": 0.9, "magnetisation_T": 0.033, "site_moments_μB": {"Sr1": 0.03, "Pd2": 0.03, "In1": 0.11, "In2": 0.11}, "spin_polarisation_at_fermi_level_percent": -42, "list_of_orders": [{"order": "parallel spins", "energy_meV_per_magnetic_atom": 0}, {"order": "parallel spins with another filling of the orbitals", "energy_meV_per_magnetic_atom": 16.9}, {"order": "no moments", "energy_meV_per_magnetic_atom": 51}]}, "structure": {"cell": {"a": 10.289, "b": 10.702, "c": 11.636}, "sites": [["Sr", "8l", 0, 0.3098, 0.2412], ["Sr", "8m", 0.1808, 0, 0.1612], ["Sr", "8n", 0.2902, 0.324, 0], ["Pd", "4g", 0, 0.1895, 0], ["Pd", "4i", 0, 0, 0.3771], ["In", "2b", 0, 0.5, 0.5], ["In", "2d", 0.5, 0, 0.5]], "relaxed_in": "r²SCAN", "starting_structure": "a calculated one from the Alexandria database"}, "ground_state": {"method": "r²SCAN", "program": "dft", "energy_above_hull_meV_per_atom": 39}, "notes_on_the_results": {"notes": ["By their coarse meshes of k-points, the list's energies can be several meV off.", "The polarisation is averaged over about 0.1 eV, and is negative since it favours the minority spin.", "This is the lowest state found from six collinear starts. The list's distances and energies, per In, are from rougher runs with fewer k-points, on the structure relaxed from parallel spins. With the two compared states relaxed and with the full k-points, the best other state lies 46 meV per In higher. Most of the moment lies outside the spheres of the atoms that count as magnetic, so these energies aren't couplings between those atoms' spins."]}}